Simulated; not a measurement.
{"formula": "LiAlGe", "space_group": "F-43m", "property": "effective masses", "method": {"name": "r²SCAN without spin–orbit coupling or phonons, as the bare bands' conductivity masses, averaged over each edge's carriers at 300 K", "program": "The DFT code and BoltzTraP2 26.3.1", "known_error": "In our tests against HSE06 with spin–orbit coupling, r²SCAN's mean masses were 8% off for the electrons of 12 semiconductors and 13% off for the holes of nine, which were mostly too light."}, "notes": ["The distance to the next band is the least at one k-point, among the states within 0.1 eV of the edge.", "Spin–orbit coupling splits a degenerate valence top, and in our tests on nine cubic crystals made the holes' density-of-states mass 1.8 times lighter."], "caution": "The crystal's structure or ground state is in some doubt; see the notes after the results.", "values": {"electron_mass_mₑ": 0.26, "electron_density_of_states_mass_mₑ": 0.62, "effective_density_of_conduction_states_at_300_K_per_cm3": 1.2e+19, "conduction_bottom_at": "X", "distance_to_the_next_conduction_band_eV": 1.06, "hole_mass_mₑ": 0.23, "hole_density_of_states_mass_mₑ": 1.0, "effective_density_of_valence_states_at_300_K_per_cm3": 2.6e+19, "valence_top_at": "Γ", "distance_to_the_next_valence_band_eV": 0.0}, "structure": {"cell": {"a": 5.968}, "sites": [["Li", "4a", 0, 0, 0], ["Al", "4b", 0.5, 0.5, 0.5], ["Ge", "4c", 0.25, 0.25, 0.25]], "relaxed_in": "r²SCAN", "starting_structure": "a measured one from the Crystallography Open Database"}, "ground_state": {"method": "r²SCAN", "program": "dft", "energy_above_hull_meV_per_atom": 0, "magnetic_order": "none"}, "notes_on_the_results": {"notes": ["Three bands meet at the valence top.", "The remaining notes are on the crystal's structure and ground state.", "Learned potentials relaxed some other structures of this formula and put them higher, and DFT didn't calculate them, so one may still be lower.", "In r²SCAN, a gap as narrow as this crystal's is often half the real one, or less."]}, "run_times": {"this_property": ["r²SCAN single point with band energies, 7 runs (3 atoms, 432 k-points): from 3 s (bands at 1 k-point) to 7 s (bands at 244 k-points) on 4 vCPUs (AMD EPYC), summing to 38 s.", "BoltzTraP2, band interpolation and Boltzmann transport (3 atoms, 4 bands, 593 irreducible k-points): 34 s on 4 vCPUs (Intel Xeon).", "Together these used 4.8 vCPU-minutes."]}}